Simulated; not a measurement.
{"formula": "CuNi2F6", "space_group": "P4_2/mnm", "property": "altermagnetism and spin splitting", "method": {"name": "r²SCAN+U (U = 3 eV on Cu and 2.4 eV on Ni)", "program": "dft", "known_error": "Its classing of a given order agreed with a second analysis for all 137 antiferromagnets in our tests, and r²SCAN overstated the largest splitting by 40% in the one metal that we set against photoemission (Yang et al., arXiv:2405.12575)."}, "notes": ["A mean splitting is over a k-mesh with points where symmetry allows no splitting, which in our tests made it typically 5% too low, and can hide most of a small one.", "The remaining notes are on the crystal's structure and ground state.", "In our tests on five chlorides and bromides, the gap in r²SCAN with a U was up to 1.5 eV too narrow. We have tested no fluoride, whose gap may be several eV too narrow.", "r²SCAN+U can choose the wrong magnetic order, or give one to a crystal that really has none.", "Where Cu is beyond divalent, the gap and the moments can be false: r²SCAN with a U gave both to LaCuO₃, whose films are paramagnetic metals (Wang et al., arXiv:2504.07369, 2025)."], "structure": {"cell": {"a": 4.609, "c": 9.42}, "sites": [["Cu", "2a", 0, 0, 0], ["Ni", "4e", 0, 0, 0.3329], ["F", "4f", 0.2966, 0.2966, 0], ["F", "8j", 0.3014, 0.3014, 0.3294]], "relaxed_in": "r²SCAN+U (U = 3 eV on Cu and 2.4 eV on Ni)", "starting_structure": "a calculated one from the Alexandria database"}, "values": {"is_altermagnet": true, "largest_spin_moment_within_a_sphere_μB": 1.74, "wave_type": "d", "mean_splitting_in_the_top_1_eV_of_filled_states_eV": 0.05, "mean_splitting_in_the_bottom_1_eV_of_empty_states_eV": 0.068, "largest_splitting_in_those_filled_states_eV": 0.271, "is_clearly_below_other_sorts_of_order": true, "best_other_order_less_best_altermagnet_meV_per_magnetic_atom": 2.9}, "ground_state": {"method": "r²SCAN+U", "program": "dft", "energy_above_hull_meV_per_atom": 13, "magnetic_order": "antiferromagnetic"}, "notes_on_the_results": {"notes": ["In the calculated order, spins are parallel out to 3.15 Å, and opposed in all of the Ni–Ni pairs at 3.61 Å and in all of the Cu–Ni pairs at 3.62 Å. The real crystal's pattern can be another.", "It is an altermagnet, of d-wave type. No translation or inversion takes one spin's atoms to the other's, but a fourfold screw rotation does. So the two spins' bands are split, with a sign that changes across two surfaces through Γ. Of the orders that were searched, the best that isn't an altermagnet lies 5.6 meV per Cu or Ni atom higher. That compares the best order of each sort on the structure and k-points of the search's rougher runs, and so leaves out what each gains by relaxing. An order that alternates from cell to cell is no altermagnet. For each of the 5 distinct ways to double the cell, the one that is most like this order was also run, with no atom moved from this order's own relaxed structure. The lowest of those, which alternates across the (001) planes, lies 2.9 meV per Cu or Ni atom higher. The energy that is given for the best other order counts the lowest of the doubled cells too.", "The splittings leave out spin–orbit coupling, and are between each band and the same band of the other spin at its k-point. The largest splitting found in the top 1 eV of the filled states is 0.27 eV, between −0.53 and −0.26 eV from the valence top, at a point near k = (0.26, 0.26, 0.06). Bands are paired in order of energy, which understates a splitting where they cross. Here k is in the reciprocal axes of the conventional cell."]}, "run_times": {"this_property": ["r²SCAN+U single point (18 atoms, 128 k-points, spin-polarised): 37 s on 4 vCPUs (AMD EPYC).", "r²SCAN+U single point, 5 runs (36 atoms, 64 k-points, spin-polarised): 22 to 49 s each on 16 vCPUs (AMD EPYC), summing to 3.0 min.", "Together these used 51 vCPU-minutes."]}}